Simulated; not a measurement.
{"material": "NbPtSi on GaP(001)", "family": "metallic compounds on III–V and II–VI semiconductors", "design": {"semiconductor": "GaP", "face": "(001)", "contact": "NbPtSi"}, "name": "NbPtSi on GaP(001)", "semiconductor": "GaP", "semiconductor_face": "(001)", "contact": "NbPtSi", "contact_structure": "relaxed from COD 1522281", "contact_space_group": "Pnma", "spin": "none, so any magnetic order is left out", "terminating_element": null, "segregated_element": null, "method": "Periodic cells of alternating semiconductor and contact, each with two interfaces and its own orientation of the contact, which takes the strain. The learned potential PET-MAD chose each cell's endings and arrangement. Our DFT code then relaxed all but the semiconductor's middle in r²SCAN (PAW, 480 eV). A barrier joins r²SCAN's Fermi level to the bulk's HSE06 band edges through the electrostatic potential in that middle, with spin–orbit coupling in the valence edge. It and the interface energy are means of the cell's two interfaces. The interface energy is against the bulk semiconductor and the strained contact, whose strain energy is the learned potential's, at the chemical potentials given, which are in the middle of any range that is left free, and against the pure element for any added atoms. That with no reservoir has each cell at the potentials that favour it least, of those that the two crystals allow. A relaxation has settled once its forces are under 0.12 eV/Å and the next step promises under 0.03 eV, or once they are under 0.35 eV/Å and two steps have gained under 0.03 eV.", "check_against_measurements": {"summary": "This method failed its comparison with measurements on such contacts. Against 47 published barriers of cleanly laid contacts on III–V crystals, nearly all pure metals and two on an antimony-covered face, it was 0.30 eV off (root mean square), and 0.19 eV too low on average. The difference between two contacts on one crystal was 0.22 eV off, which is worse than the 0.17 eV of predicting none, though the difference between two semiconductors under one metal did beat that. These compounds, the ordered alloys and interface energies are unchecked. So these values are this method's, and aren't known to be a real contact's.", "properties": {}}, "notes": ["with one cell, the barrier is that of the arrangement found, and another search could give a different one", "every interface is clean and at 0 K; the search lets the outer 3 to 4 Å of each crystal mix, which for a reactive metal can take up most or all of the contact, as that may be only 11 Å thick", "the search is short and can miss the lowest arrangement, and the barriers have no image lowering or band bending", "the k-mesh is shifted to leave out the zone's centre, so states at a band's very edge aren't sampled; a negative barrier means that the Fermi level lies in the band, and its size is rough", "VASP supplied the band edges' small steps from the k-mesh to the true extrema, and the spin–orbit shift"], "caution": "Some of these results are doubtful; see the notes after them.", "electron_barrier_eV": 1.17, "hole_barrier_eV": 1.06, "hse06_band_gap_eV": 2.23, "interface_energy_J_per_m2": 1.0, "interface_energy_with_no_reservoir_J_per_m2": 1.98, "values_are": "means over the cells", "cells_without_a_result": 0, "barrier_standard_error_eV": 0.14, "barrier_standard_error_is": "from the 0.14 eV by which such a contact's cells usually scatter", "chemical_potentials_against_the_elements_eV": {"Ga": -0.53, "P": -0.53, "Nb": -0.86, "Pt": -0.86, "Si": -0.86}, "cells": [{"contact_face": "(100)", "contact_strains_percent": [4.4, 0.9], "area_angstrom2": 59.4, "formula": "Ga32Nb20P36Pt18Si16", "electron_barrier_eV": 1.17, "hole_barrier_eV": 1.06, "interface_energy_J_per_m2": 1.0, "k_mesh": [4, 4, 1], "largest_force_eV_per_angstrom": 0.094, "relaxation_settled": true, "thickest_mixed_layer_angstrom": 0.0, "contact_atoms": 54, "contact_atoms_over_3.6_angstrom_from_the_semiconductors": 34, "structure_from_the_learned_potential": {"lattice_angstrom": [[7.707, 0.0, 0.0], [0.0, 7.707, 0.0], [1.041, -1.935, 37.785]], "species": ["Pt", "Pt", "Si", "Si", "Si", "Si", "Pt", "Pt", "Nb", "Nb", "Nb", "Nb", "Pt", "Pt", "P", "P", "P", "P", "Ga", "Ga", "Ga", "Ga", "P", "P", "P", "P", "Ga", "Ga", "Ga", "Ga", "P", "P", "P", "P", "Ga", "Ga", "Ga", "Ga", "P", "P", "P", "P", "Ga", "Ga", "Ga", "Ga", "P", "P", "P", "P", "Ga", "Ga", "Ga", "Ga", "P", "P", "P", "P", "Ga", "Ga", "Ga", "Ga", "P", "P", "P", "P", "Ga", "Ga", "Ga", "Ga", "P", "P", "P", "P", "Ga", "Ga", "Ga", "Ga", "P", "P", "P", "P", "Nb", "Nb", "Nb", "Nb", "Pt", "Pt", "Si", "Si", "Si", "Si", "Pt", "Pt", "Nb", "Nb", "Nb", "Nb", "Pt", "Pt", "Si", "Si", "Si", "Si", "Pt", "Pt", "Nb", "Nb", "Nb", "Nb", "Pt", "Pt", "Si", "Si", "Si", "Si", "Pt", "Pt", "Nb", "Nb", "Nb", "Nb"], "cartesian_positions_angstrom": [[6.555, 7.707, -14.264], [6.553, 3.853, -14.261], [0.355, 5.778, -13.803], [0.355, 1.925, -13.803], [4.186, 7.705, -13.639], [4.185, 3.852, -13.639], [2.682, 1.923, -13.113], [2.681, 5.776, -13.113], [5.81, 5.783, -12.271], [5.811, 1.924, -12.271], [0.603, 3.854, -11.971], [0.601, 7.708, -11.971], [3.591, 7.702, -11.354], [3.592, 3.848, -11.355], [7.687, 1.926, -10.366], [7.686, 5.779, -10.366], [3.9, 1.923, -10.149], [3.9, 5.776, -10.149], [1.889, 5.783, -8.864], [1.889, 1.929, -8.864], [5.863, 1.922, -8.836], [5.863, 5.776, -8.836], [1.902, 0.001, -7.496], [1.901, 3.855, -7.496], [5.803, 3.849, -7.493], [5.803, 7.703, -7.493], [3.854, 3.854, -6.14], [3.854, 0.001, -6.14], [0.001, 3.855, -6.113], [0.001, 0.001, -6.113], [3.854, 5.781, -4.769], [3.854, 1.927, -4.769], [0.0, 5.781, -4.769], [0.0, 1.927, -4.769], [5.781, 1.927, -3.406], [5.781, 5.781, -3.406], [1.927, 1.927, -3.406], [1.927, 5.781, -3.406], [5.781, 3.854, -2.044], [5.781, 0.0, -2.044], [1.927, 3.854, -2.044], [1.927, 0.0, -2.044], [0.0, 0.0, -0.681], [0.0, 3.854, -0.681], [3.854, 0.0, -0.681], [3.854, 3.854, -0.681], [0.0, 1.927, 0.681], [0.0, 5.781, 0.681], [3.854, 1.927, 0.681], [3.854, 5.781, 0.681], [1.927, 5.781, 2.044], [1.927, 1.927, 2.044], [5.781, 5.781, 2.044], [5.781, 1.927, 2.044], [1.927, 0.0, 3.406], [1.927, 3.854, 3.406], [5.781, 0.0, 3.406], [5.781, 3.854, 3.406], [3.854, 3.854, 4.769], [3.854, 0.0, 4.769], [7.708, 3.854, 4.769], [7.708, 0.0, 4.769], [3.845, 5.78, 6.119], [3.845, 1.926, 6.119], [7.713, 5.78, 6.148], [7.713, 1.926, 6.148], [5.763, 1.928, 7.478], [5.763, 5.781, 7.478], [1.944, 1.927, 7.511], [1.944, 5.781, 7.511], [5.71, 7.707, 8.838], [5.71, 3.853, 8.838], [1.997, 3.853, 8.884], [1.997, 7.707, 8.884], [7.688, 0.003, 10.064], [7.688, 3.857, 10.064], [3.881, 3.847, 10.378], [3.881, 7.701, 10.378], [0.198, 1.93, 11.501], [0.198, 5.784, 11.502], [3.799, 5.773, 11.747], [3.799, 1.92, 11.747], [7.039, 3.855, 12.996], [7.039, 0.003, 12.996], [1.83, 1.924, 13.382], [1.83, 5.777, 13.382], [4.832, 5.778, 13.902], [4.831, 1.924, 13.902], [3.431, 3.851, 14.458], [3.431, 7.705, 14.458], [7.148, 5.78, 14.808], [7.148, 1.926, 14.808], [1.036, 7.703, 15.294], [1.036, 3.849, 15.294], [5.616, 3.851, 16.017], [5.616, 7.705, 16.017], [3.033, 5.778, 16.355], [3.034, 1.924, 16.355], [7.624, 5.773, 17.203], [7.624, 1.92, 17.203], [1.44, 3.845, 17.7], [1.44, 7.699, 17.7], [5.268, 5.774, 17.881], [5.268, 1.92, 17.881], [3.797, 3.848, 18.408], [3.797, 7.702, 18.408], [6.889, 3.848, 19.214], [6.889, -0.005, 19.214], [1.77, 5.774, 19.536], [1.77, 1.92, 19.536], [4.865, 5.771, 20.31], [4.866, 1.918, 20.311], [3.38, 3.845, 20.84], [3.38, 7.698, 20.84], [7.23, 5.774, 21.046], [7.23, 1.921, 21.048], [1.014, 3.846, 21.563], [1.014, 7.7, 21.563], [5.653, 3.848, 22.327], [5.653, -0.007, 22.327], [3.007, 5.773, 22.664], [3.006, 1.919, 22.664]]}, "structure_relaxed_in_r2scan": {"lattice_angstrom": [[7.707, 0.0, 0.0], [0.0, 7.707, 0.0], [1.068, -1.927, 37.843]], "species": ["Pt", "Pt", "Si", "Si", "Si", "Si", "Pt", "Pt", "Nb", "Nb", "Nb", "Nb", "Pt", "Pt", "P", "P", "P", "P", "Ga", "Ga", "Ga", "Ga", "P", "P", "P", "P", "Ga", "Ga", "Ga", "Ga", "P", "P", "P", "P", "Ga", "Ga", "Ga", "Ga", "P", "P", "P", "P", "Ga", "Ga", "Ga", "Ga", "P", "P", "P", "P", "Ga", "Ga", "Ga", "Ga", "P", "P", "P", "P", "Ga", "Ga", "Ga", "Ga", "P", "P", "P", "P", "Ga", "Ga", "Ga", "Ga", "P", "P", "P", "P", "Ga", "Ga", "Ga", "Ga", "P", "P", "P", "P", "Nb", "Nb", "Nb", "Nb", "Pt", "Pt", "Si", "Si", "Si", "Si", "Pt", "Pt", "Nb", "Nb", "Nb", "Nb", "Pt", "Pt", "Si", "Si", "Si", "Si", "Pt", "Pt", "Nb", "Nb", "Nb", "Nb", "Pt", "Pt", "Si", "Si", "Si", "Si", "Pt", "Pt", "Nb", "Nb", "Nb", "Nb"], "cartesian_positions_angstrom": [[6.548, 7.707, -14.358], [6.547, 3.853, -14.357], [0.322, 5.78, -13.851], [0.322, 1.926, -13.851], [4.206, 7.706, -13.624], [4.205, 3.852, -13.625], [2.626, 1.925, -13.142], [2.626, 5.779, -13.142], [5.802, 5.78, -12.283], [5.802, 1.925, -12.283], [0.618, 3.853, -11.986], [0.618, 7.707, -11.986], [3.527, 7.706, -11.368], [3.529, 3.852, -11.368], [7.683, 1.927, -10.388], [7.683, 5.78, -10.388], [3.916, 1.926, -10.159], [3.916, 5.779, -10.159], [1.887, 5.781, -8.896], [1.887, 1.927, -8.896], [5.856, 1.926, -8.838], [5.856, 5.78, -8.838], [1.906, 0.0, -7.511], [1.906, 3.854, -7.511], [5.817, 3.853, -7.49], [5.817, 7.707, -7.49], [3.855, 3.854, -6.152], [3.855, -0.0, -6.152], [0.014, 3.854, -6.118], [0.014, -0.0, -6.118], [3.854, 5.781, -4.769], [3.854, 1.927, -4.769], [0.0, 5.781, -4.769], [0.0, 1.927, -4.769], [5.781, 1.927, -3.406], [5.781, 5.781, -3.406], [1.927, 1.927, -3.406], [1.927, 5.781, -3.406], [5.781, 3.854, -2.044], [5.781, 0.0, -2.044], [1.927, 3.854, -2.044], [1.927, 0.0, -2.044], [0.0, 0.0, -0.681], [0.0, 3.854, -0.681], [3.854, 0.0, -0.681], [3.854, 3.854, -0.681], [0.0, 1.927, 0.681], [0.0, 5.781, 0.681], [3.854, 1.927, 0.681], [3.854, 5.781, 0.681], [1.927, 5.781, 2.044], [1.927, 1.927, 2.044], [5.781, 5.781, 2.044], [5.781, 1.927, 2.044], [1.927, 0.0, 3.406], [1.927, 3.854, 3.406], [5.781, 0.0, 3.406], [5.781, 3.854, 3.406], [3.854, 3.854, 4.769], [3.854, 0.0, 4.769], [7.708, 3.854, 4.769], [7.708, 0.0, 4.769], [3.856, 5.78, 6.123], [3.856, 1.927, 6.123], [7.726, 5.78, 6.149], [7.726, 1.927, 6.149], [5.776, 1.927, 7.484], [5.776, 5.78, 7.484], [1.956, 1.927, 7.522], [1.956, 5.78, 7.522], [5.726, 7.707, 8.846], [5.726, 3.854, 8.846], [2.012, 3.854, 8.895], [2.012, 7.707, 8.895], [7.702, 0.0, 10.076], [7.702, 3.854, 10.076], [3.898, 3.853, 10.391], [3.898, 7.707, 10.392], [0.191, 1.927, 11.508], [0.191, 5.781, 11.508], [3.833, 5.78, 11.747], [3.833, 1.926, 11.747], [6.97, 3.853, 12.946], [6.97, 0.001, 12.946], [1.847, 1.926, 13.355], [1.847, 5.78, 13.355], [4.871, 5.78, 13.911], [4.87, 1.926, 13.911], [3.364, 3.853, 14.403], [3.364, 7.707, 14.403], [7.175, 5.78, 14.814], [7.175, 1.926, 14.814], [1.002, 7.707, 15.325], [1.002, 3.853, 15.325], [5.54, 3.853, 16.03], [5.541, 7.707, 16.03], [3.095, 5.78, 16.319], [3.096, 1.926, 16.319], [7.616, 5.78, 17.201], [7.617, 1.926, 17.202], [1.423, 3.853, 17.684], [1.423, 7.707, 17.684], [5.273, 5.78, 17.927], [5.273, 1.926, 17.927], [3.754, 3.853, 18.402], [3.754, 7.707, 18.402], [6.886, 3.853, 19.218], [6.886, -0.0, 19.218], [1.718, 5.78, 19.558], [1.718, 1.926, 19.558], [4.855, 5.779, 20.338], [4.855, 1.926, 20.338], [3.346, 3.853, 20.829], [3.346, 7.706, 20.828], [7.188, 5.78, 21.074], [7.188, 1.926, 21.074], [0.993, 3.853, 21.589], [0.993, 7.706, 21.589], [5.576, 3.853, 22.377], [5.576, -0.002, 22.377], [3.038, 5.78, 22.679], [3.037, 1.926, 22.679]]}}], "notes_on_the_results": {"notes": ["in cell 1 the two interfaces together are rich in the semiconductor's anions, as the search could choose among a face's endings and add atoms; a real contact with fewer to draw on could have another barrier", "the search could add or remove atoms at the chemical potentials given, as if from a reservoir, and the interface energy includes what that gained; had the two crystals been their only source, with pure elements left over, the same cells would give 1.98 J/m², or less if those elements reacted in turn"]}, "run_times": ["structure search with the learned potential PET-MAD, 2 runs (120 to 122 atoms): 600 to 696 s each on 16 vCPUs (AMD EPYC).", "r²SCAN relaxation in our DFT code (122 atoms): 107 s on 16 vCPUs (AMD EPYC).", "r²SCAN single point in our DFT code (122 atoms): 346 s on 16 vCPUs (AMD EPYC)."]}